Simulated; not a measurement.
{"formula": "Tl2NpO2F4", "space_group": "C2/m", "property": "refractive index and optical absorption", "method": {"name": "r²SCAN by independent particles, moved to HSE06's gap, without excitons, local fields, phonons or spin–orbit coupling", "program": "dft", "known_error": "We have no test on magnets, and in our tests on 54 other crystals with direct gaps over 1.2 eV, it missed the refractive index measured below the gap by 3% on average."}, "notes": ["Spin–orbit coupling, which is left out, splits a partly filled f shell, and may change the gap and this spectrum markedly.", "The onsets share the error of HSE06's gap. We have no test on such magnets, and in our tests on four magnetic dioxides of actinides HSE06 missed the measured gap by 0.3 eV on average.", "Coordinates of k are in the reciprocal axes of the conventional cell.", "The remaining notes are on the crystal's structure and ground state.", "A partly filled 5f shell has several states in r²SCAN, and a calculation can end in one that is up to 0.1 eV per atom above the lowest, with another gap and another ranking of the magnetic orders.", "The ground state's moments on neptunium are the spins alone, without the orbital moments that spin–orbit coupling brings. The real moments on neptunium, and their order, may be quite different, or they may vanish.", "r²SCAN puts the filled 5f levels of neptunium too high and the empty ones too low, so the real gap may be much wider than r²SCAN's, as it was by 1.5 to 2 eV in our tests of three dioxides.", "With spin–orbit coupling a gap in r²SCAN is usually too narrow, so it needn't be nearer the real one than the gap without.", "r²SCAN can choose the wrong magnetic order, or give one to a crystal that really has none."], "caution": "Some of these results are doubtful; see the notes after them.", "values": {"refractive_index_at_long_wavelengths": 1.81, "electronic_permittivity": 3.27, "refractive_index_at_589_nm": 1.84, "refractive_index_at_589_nm_by_polarisation": {"at 33° from c": 1.78, "along b": 1.8, "at 35° from a": 1.93}, "birefringence_at_long_wavelengths": 0.156, "birefringence_at_589_nm": 0.158, "abbe_number": 42, "onset_of_direct_absorption_at_1_per_μm_eV": 4.0, "onset_above_band_gap_eV": 0.1, "onset_of_direct_absorption_at_10_per_μm_eV": 5.89, "direct_absorption_at_589_nm_per_μm": 0, "efficiency_of_an_ideal_solar_cell_0.5_μm_thick_by_direct_absorption_percent": 0.0}, "structure": {"cell": {"a": 10.507, "b": 6.337, "c": 4.82, "beta": 91.85}, "sites": [["Tl", "4i", 0.3374, 0, 0.6637], ["Np", "2a", 0, 0, 0], ["O", "4i", 0.1381, 0, 0.2285], ["F", "8j", 0.0874, 0.2525, 0.7635]], "relaxed_in": "r²SCAN", "starting_structure": "a calculated one from the Alexandria database"}, "ground_state": {"method": "r²SCAN", "program": "dft", "energy_above_hull_meV_per_atom": 0, "magnetic_order": "ferromagnetic", "kind_of_order_is_decided_in_this_method": false}, "notes_on_the_results": {"notes": ["Every transition is moved up by 2.19 eV, which makes the least direct gap 3.90 eV, as in HSE06. That is also its band gap.", "The transition across r²SCAN's least direct gap, at a point near k = (0, 0.41, 0), is forbidden or nearly so: its Kane energy 2|p|²/m is under 0.01 eV. No transition at that point up to 3.0 eV higher has a mean Kane energy of 1 eV.", "Some polarisation reaches 1 per μm at 3.97 eV, but from 4.04 to 4.90 eV none does, and only at 5.52 eV do they all. The first polarisation lies at 30° from c and the last at 27° from a, 85° apart. In between, the strongest absorption falls back to 0.00 per μm, at 4.29 eV.", "Up to 11 eV, the mean ε₂, smoothed by 0.1 eV, has peaks of 1.5 at 6.4 eV, 5.6 at 8.3 eV and 4.6 at 10.1 eV.", "The shift exceeds the gap that it corrects, so the strength of the absorption near the edge is uncertain. Where that absorption is strong, the index is uncertain too, even at long wavelengths. In a magnet one shift for all transitions is crude, and those within an ion's own shell, which colour many such crystals, are missing. With Tl and Np, spin–orbit coupling could lower the edge by anything from almost nothing to about 1.2 eV, and no value from this spectrum is corrected for that. If p, d or f levels of Tl and Np form a band edge, spin–orbit coupling mixes them, which can brighten a weak or forbidden transition, though not one that parity forbids, and can shrink the spread between polarisations. r²SCAN misplaces the f levels of Np, so the transitions from or to them are unreliable.", "A weaker band lies below the main absorption, and the onset at 1 per μm may be either's.", "The remaining notes are on the crystal's structure and ground state.", "The magnetic order is undecided, since the lowest states are too close to rank with confidence."]}, "run_times": {"this_property": ["HSE06 single point with band energies, 2 runs (9 atoms, 50 k-points, bands at 6 k-points, spin-polarised): 1.7 to 2.7 min each on 16 vCPUs.", "PBEsol+U single point, 2 runs (9 atoms, 18 k-points, spin-polarised): 9 to 10 s each on 4 vCPUs (Intel Xeon).", "PBEsol+U search for the lowest filling of the orbitals (9 atoms, 18 k-points, spin-polarised, light settings): 19 s on 4 vCPUs (Intel Xeon).", "r²SCAN single point with independent-particle optics, 2 runs (9 atoms, 240 k-points, spin-polarised): 32 s (1 k-point for the optics, 27 empty bands) and 2.7 min (45 empty bands, k·p interpolation between the k-points) on 16 vCPUs (Intel Xeon).", "Together these used 2.1 vCPU-hours."]}}